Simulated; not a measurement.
{"formula": "Ti2SnC", "space_group": "P6_3/mmc", "property": "the thermal expansion, the Grüneisen parameter, and the volume and bulk modulus when warm", "method": {"name": "quasi-harmonic phonons, starting from the crystal as relaxed in r²SCAN", "program": "The DFT code; the learned potential PET-OMAD; the learned potential PET-MAD; the learned potential PET-OMat", "settings": {"functional": "r2SCAN", "axes": false}, "run_in": "r²SCAN", "by_quantity": ["bulk modulus: r²SCAN, Reuss's bound at 300 K", "Grüneisen parameter: r²SCAN, quasi-harmonic to first order, at 300 K", "heat capacity: r²SCAN, quasi-harmonic to first order, at constant pressure, with the electrons' part, if any, at 300 K", "linear thermal expansion: r²SCAN, quasi-harmonic to first order, at 300 K; a mean over directions", "mean linear thermal expansion: r²SCAN, quasi-harmonic to first order; a mean over directions"], "in_general": "Phonons at a few wavevectors are calculated with the crystal pulled and pushed, after relaxing it in the chosen functional. Grüneisen's relation gives the expansion, at the volume of 0 K. Further anharmonicity and magnetic disorder are left out. For 50 simple crystals at 300 K, PBEsol and r²SCAN were typically 5–10% off measurement, and one time in ten a quarter off (Adachi, 2009; Corruccini and Gniewek, 1961; others). The DFT code gives the forces and stresses. Our own scripts take the compliance and the phonons by finite differences, and sum over the modes. Learned potentials, on structures that they relaxed, usually guide the choice of wavevectors and swelling.", "caveats": ["Learned potentials only chose its wavevectors and screened its stability.", "This first-order formula was chosen here over the full quasi-harmonic one because it matched measured expansions better, and this crystal may have been among those compared."]}, "structure": {"cell": {"a": 3.163, "c": 13.737}, "sites": [["Ti", "4f", "1/3", "2/3", 0.5809], ["Sn", "2c", "1/3", "2/3", 0.25], ["C", "2a", 0, 0, 0]], "relaxed_in": "r²SCAN", "starting_structure": "a calculated one from the Materials Project"}, "values": {"mean_linear_thermal_expansion_at_300_K_by_r²SCAN_in_10⁻⁶/K": 8.2, "mean_linear_thermal_expansion_from_300_to_1000_K_by_r²SCAN_in_10⁻⁶/K": 9.3, "mean_Grüneisen_parameter_at_300_K_by_r²SCAN": 1.51, "thermal_pressure_coefficient_at_300_K_by_r²SCAN_in_MPa/K": 3.46, "Reuss_bulk_modulus_at_300_K_by_r²SCAN_in_GPa": "138.6 (and 144.6 at 0 K without vibrations)", "heat_capacity_at_constant_pressure_at_300_K_by_r²SCAN_in_J/(K·mol_of_atoms)": 20.9, "volume_at_300_K_with_vibrations_by_r²SCAN_in_Å³_per_atom": "15.04 (and 14.88 without them)", "mean_linear_thermal_expansion_at_300_K_in_the_full_quasi-harmonic_approximation_by_r²SCAN_in_10⁻⁶/K": 8.5, "share_of_the_positive_part_of_the_expansion_at_300_K_that_modes_with_a_negative_Grüneisen_parameter_cancel_by_r²SCAN_in_%": 0}, "notes_on_the_results": {"notes": ["Thermal expansion, quasi-harmonic to first order, in the DFT code with r²SCAN. The phonons are frozen waves at 2 special wavevectors, in supercells of up to 32 atoms, with the crystal pulled and pushed by up to 0.8%. The wavevectors were chosen by the learned potentials PET-OMAD and PET-MAD, which give 9.5 and 8.4 × 10⁻⁶/K for the mean coefficient, on structures that the potentials relaxed and DFT didn't. In our tests such a set typically missed a denser one's mean coefficient by 1%, and one time in ten by 4%.", "At 300 K the mean linear coefficient is 8.2 × 10⁻⁶/K. The mean coefficient is 4.2 at 100 K, 6.9 at 200 K, 8.8 at 400 K, 9.1 at 500 K, 9.5 at 700 K, 9.8 at 1000 K and 10.0 at 1300 K, and averages 9.3 from 300 to 1000 K. The modes and the stiffness are kept as at 0 K, so a real crystal's coefficient usually rises further when hot.", "At 300 K the coefficient is the mean Grüneisen parameter, 1.51, times the heat capacity, 2.29 J/(K cm³), over three times the bulk modulus, 141.3 GPa by Reuss's bound, all at the volume that zero-point motion gives at 0 K. The first two multiply to the thermal pressure coefficient, by which the pressure rises at fixed volume: 3.46 MPa/K. The full quasi-harmonic approximation, which lets the crystal soften as it swells and here, as a simplification, takes each frequency as a straight line in the strain, gives 8.5 × 10⁻⁶/K, which is no surer.", "The lowest third of the modes, at 134 cm⁻¹ on average and with 72% of their kinetic energy on Sn, have a Grüneisen parameter of 1.72, and add 3.6 × 10⁻⁶/K to the mean coefficient. For the middle third (257 cm⁻¹, 95% on Ti) those are 1.48 and 2.8, and for the highest (522 cm⁻¹, 70% on C) 1.21 and 1.6. In our test, a finer set of wavevectors typically moved such a parameter by under 0.1, but by up to 0.4, and a frequency by up to 6%. The electrons add 0.1 × 10⁻⁶/K to the mean coefficient. No mode at these wavevectors has a negative Grüneisen parameter.", "Zero-point motion changes the static crystal's volume by +0.57%, and warming to 300 K by a further +0.45%, which makes 15.04 Å³ per atom. That takes the bulk modulus from the static crystal's 144.6 GPa to 138.6. The heat capacity at 300 K is 20.7 J/(K·mol of atoms) at constant volume, and 20.9 at constant pressure. Of each, 0.3 is the electrons'.", "The calculated modes' frequencies follow, in cm⁻¹ at the volume of 0 K, with each one's Grüneisen parameter under an even pressure in brackets. At q = (1/4, 0, 0), which stands for 50.0% of the zone: 75 (1.74), 80 (2.04), 114 (1.62), 114 (1.37), 128 (1.39), 130 (1.81), 165 (1.68), 165 (1.63), 191 (1.79), 193 (1.72), 213 (1.56), 225 (1.74), 248 (1.28), 249 (1.29), 279 (1.31), 285 (1.49), 332 (1.19), 335 (1.31), 563 (1.06), 564 (1.08), 595 (1.16), 596 (1.16), 600 (1.16), 601 (1.16). At q = (1/4, 1/4, 0), which stands for 50.0% of the zone: 109 (1.80), 111 (1.99), 138 (1.57), 140 (1.62), 141 (1.84), 144 (1.92), 220 (1.70), 229 (1.33), 235 (1.47), 235 (1.69), 246 (1.89), 258 (1.97), 292 (1.16), 293 (1.21), 298 (1.22), 305 (1.33), 323 (1.38), 329 (1.33), 544 (1.10), 547 (1.11), 605 (1.17), 607 (1.31), 607 (1.30), 608 (1.17). Here q is in the reciprocal axes of the conventional cell.", "In DFT the crystal is stable at the wavevectors that were calculated, near the volume that zero-point motion gives it, and hasn't been tested elsewhere. The electrons are smeared by 0.25 eV, which can hide an instability that comes from states near the Fermi level. The crystal is stable throughout the zone in the learned potentials PET-OMAD, PET-MAD and PET-OMat, on structures that the potentials relaxed and DFT didn't. Left out are defects, melting and other changes of phase, and any anharmonicity beyond the modes' shift with strain."], "on_the_method": {"caveats": ["The wavevectors were chosen by the learned potentials PET-OMAD and PET-MAD, which give 9.5 and 8.4 × 10⁻⁶/K for the mean coefficient, on structures that the potentials relaxed and DFT didn't. In our tests such a set typically missed a denser one's mean coefficient by 1%, and one time in ten by 4%.", "For the middle third (257 cm⁻¹, 95% on Ti) those are 1.48 and 2.8, and for the highest (522 cm⁻¹, 70% on C) 1.21 and 1.6. In our test, a finer set of wavevectors typically moved such a parameter by under 0.1, but by up to 0.4, and a frequency by up to 6%."]}}, "run_times": {"this_calculation": ["The learned potential PET-OMAD, relaxation, and quasi-harmonic phonons in supercells (8-atom unit cell): 48 s on 4 vCPUs (Intel Xeon).", "The learned potential PET-MAD, relaxation, and quasi-harmonic phonons in supercells (8-atom unit cell): 51 s on 4 vCPUs (Intel Xeon).", "The learned potential PET-OMat, relaxation, and quasi-harmonic phonons in supercells (8-atom unit cell): 48 s on 4 vCPUs (Intel Xeon).", "r²SCAN single point, 10 runs (8 atoms, 1,024 k-points): 16 to 23 s each on 4 vCPUs, summing to 3.2 min.", "r²SCAN single point, 16 runs (32 atoms): from 32 s (60 k-points) to 87 s (64 k-points) on 16 vCPUs, summing to 16 min.", "Together these used 4.5 vCPU-hours."]}}